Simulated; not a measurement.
{"formula": "SrAl2O(BO3)2", "space_group": "R-3c", "property": "quasiparticle band gap", "method": {"name": "G₀W₀ from r²SCAN, without phonons or spin–orbit coupling, but for the values that name the coupling", "program": "dft", "known_error": "In our tests on 11 crystals to which it gave over 7 eV, G₀W₀ from r²SCAN missed the measured band gap by 0.45 eV on average and by up to 0.9, and was too wide in all five oxides and too narrow in three of four fluorides."}, "notes": ["For the gap with spin–orbit coupling, each band edge is moved as the coupling moves it in r²SCAN.", "Excitons absorb light below this gap: by some tens of meV in a covalent semiconductor, by up to several tenths of an eV in an oxide, and by 1 to 4 eV where molecular ions or separate groups, such as NO₂⁻ or VO₄³⁻, hold them.", "The DFT code gives the quasiparticle levels, and our own scripts extrapolate them in plane waves and k-points and interpolate them onto a denser mesh of k-points.", "Coordinates of k are in the reciprocal axes of the conventional cell."], "caution": "Some of these results are doubtful; see the notes after them.", "values": {"band_gap_eV": 8.16, "gap_type": "direct, or nearly so", "valence_top_at": "Γ", "conduction_bottom_at": "Γ", "least_direct_gap_eV": 8.16, "numerical_error_eV": 0.1, "quasiparticle_weight_at_valence_top": 0.8, "quasiparticle_weight_at_conduction_bottom": 0.88, "gap_between_the_same_states_in_r²SCAN_eV": 5.31, "gap_between_the_same_states_with_bare_exchange_eV": 14.4, "band_gap_with_spin_orbit_eV": 8.15, "least_direct_gap_with_spin_orbit_eV": 8.15}, "structure": {"cell": {"a": 4.915, "c": 47.997}, "sites": [["Sr", "6b", 0, 0, 0], ["Al", "12c", 0, 0, 0.215], ["B", "12c", 0, 0, 0.1327], ["O", "6a", 0, 0, 0.25], ["O", "36f", 0.0293, 0.4229, 0.0327]], "relaxed_in": "r²SCAN", "starting_structure": "a measured one from the Crystallography Open Database"}, "ground_state": {"method": "r²SCAN", "program": "dft", "energy_above_hull_meV_per_atom": 22, "band_gap_eV": 5.31, "magnetic_order": "none"}, "notes_on_the_results": {"notes": ["Other k-points, in another valley or along a flat band, lie so near an edge in energy that whether the gap is direct is too close to tell. Taken at face value, the valence band is about as high at a point near k = (0.15, 0.05, 0) as at Γ.", "On 25 k-points, with the screening and the empty bands cut off at 100 eV, G₀W₀'s gap is an unconverged 7.53 eV. Extrapolating the mesh, from 16 and 25 points, changes that by 0.00 eV. Extrapolating the basis, by runs with harder PAW files and cutoffs of up to 260 eV on a coarser mesh, and by a remainder that is fitted to higher cutoffs in small cells, changes it by +0.62 eV. The numerical error is about ±0.10 eV, mostly from the basis.", "Leaving out phonons usually makes so wide a gap wider than the real one, but G₀W₀ itself can fall short here, and the two errors then partly cancel: against measured gaps with the phonons' narrowing removed, G₀W₀ from r²SCAN was 0.3 eV too narrow in MgO and 0.9 in LiF.", "Spin–orbit coupling changes r²SCAN's gap by under 0.02 eV."]}, "run_times": {"this_property": ["G₀W₀@r²SCAN quasiparticle energies with their ground state, 3 runs (24 atoms): from 19 s (4 k-points, 824 bands, 100 eV screening cutoff) to 33 s (4 k-points, 898 bands, 105 eV screening cutoff) on 4 vCPUs (AMD EPYC), summing to 83 s.", "G₀W₀@r²SCAN quasiparticle energies with their ground state, 2 runs (24 atoms): 19 s (25 k-points, 824 bands, 100 eV screening cutoff) and 22 s (4 k-points, 1,691 bands, 165 eV screening cutoff) on 16 vCPUs (AMD EPYC).", "G₀W₀@r²SCAN quasiparticle energies with their ground state (24 atoms, 4 k-points, 3,266 bands, 260 eV screening cutoff): 46 s on 60 vCPUs (Intel Xeon).", "r²SCAN single point with band energies (24 atoms, 49 k-points, bands at 6 k-points): 9 s on 4 vCPUs (AMD EPYC).", "r²SCAN+SOC single point with band energies (24 atoms, 49 k-points, with a search for the band edges over many further k-points): 16 s on 16 vCPUs (AMD EPYC).", "Together these used 67 vCPU-minutes."]}}